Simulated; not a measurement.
{"formula": "Ga2SbSe4", "space_group": "P4/nnc", "property": "point defect", "of": {"defect": "Ga vacancy", "site": ["Ga", "4d", 0.25, 0.75, 0]}, "method": {"name": "HSE06 supercell at one k-point, with the atoms held where r²SCAN+rVV10 left them after a search in PBEsol, and corrected for its size", "program": "VASP 6.6.1, with our DFT code for the band gap and the permittivities, and pydefect 0.10.1 for the correction"}, "notes": ["Charges from +3 to −3 were calculated, in a supercell of 56 atoms whose images lie 10.8 Å apart. There, at one mean-value k-point, away from Γ, VASP relaxed 27 defect structures with PBEsol, and then, with r²SCAN+rVV10, the best at each charge that the defect held. A relaxation stops, often at its first step in the second functional, once it is predicted to gain under 4 meV more in the first or 8 meV in the second, and that gain is counted. One that runs out of steps may have up to 50 meV left. The size correction (after Kumagai and Oba) uses a static permittivity of 11 to 27 by axis. Of two sites it is on the one that is lowest at a charge of +1, by 0.04 eV in PBEsol. Its other charges were started only there, and on another site its levels may differ.", "Each charge's spin was chosen at a k-point that splits degenerate levels, and in PBEsol unless another came close there, so a higher one may be the true one.", "The remaining notes are on the crystal's structure and ground state.", "The gap in r²SCAN+rVV10 is typically 20 to 30% too narrow, by our tests."], "caution": "Some of these results are doubtful; see the notes after them.", "values": {"host_band_gap_eV": 2.48, "stable_charges": null, "transition_levels": [{"charges": "-1/-3", "above_valence_band_eV": null, "below_conduction_band_eV": null}]}, "structure": {"origin_choice": 2, "cell": {"a": 7.666, "c": 12.523}, "sites": [["Ga", "4c", 0.25, 0.75, 0.75], ["Ga", "4d", 0.25, 0.75, 0], ["Sb", "4e", 0.25, 0.25, 0.128], ["Se", "16k", 0.0746, 0.585, 0.126]], "relaxed_in": "r²SCAN+rVV10", "starting_structure": "a guess, made by putting other elements into another crystal's structure, and relaxing or resizing it with learned potentials"}, "ground_state": {"method": "r²SCAN+rVV10", "program": "our DFT code", "energy_above_hull_meV_per_atom": 0, "magnetic_order": "none"}, "notes_on_the_results": {"notes": ["VASP then ran HSE06 on five of the defect's structures and on the perfect cell, with the atoms held. Those are the states that were stable in r²SCAN or might become so, and the hybrid hasn't tested any other charge. The valence-band top is the perfect cell's highest level, moved by r²SCAN's step from its k-point to the true top, and the gap of 2.5 eV is HSE06's by our DFT code. These values leave out spin–orbit coupling, which narrows the ground state's gap by 0.07 eV.", "The study in r²SCAN has these doubts. At a charge of +3, but for the move of the valence-band top to HSE06's, holes are bound hardly more deeply than in the perfect crystal, if at all, and may lie on the host. So that charge isn't counted. At a charge of +1, but for the move of the valence-band top to HSE06's, holes are bound hardly more deeply than in the perfect crystal, if at all, and may lie on the host. So that charge isn't counted. Two or more of the vacancy's holes can bond the anions around it in many ways, and the search began from few of those. In our tests on cations' vacancies a wider one lowered some states by over 1 eV, and changed the stable charges of 25 of 38, mostly by adding a positive one low in the gap. So at the charges that hold that many holes the energy may be too high, and a stable charge or a level may be missing or wrong. Whether a charge more positive than 0 is stable isn't known, since that turns on an energy that this method can't give. The hybrid ran only on its structures, so a level beside a charge of +3 and +1 isn't settled here either.", "A carrier that is widely spread in r²SCAN isn't shown to be localised in the hybrid. In so small a cell its exchange with itself and the size correction then make its level too deep, so that isn't settled.", "A charge of +1 or +3 isn't counted, since its last carriers are probably the band's own, which only so small a cell holds near the defect.", "As the Fermi level rises through the gap, the defect's charge seems to go from +3 to +1, then −1, then −3. (+3/+1) isn't settled, and came out 0.37 eV above the valence-band top and 2.11 eV below the conduction-band bottom. It takes more than one electron at once, but there the charge +2 lies 0.07 eV higher, so near that a negative U isn't shown. (+1/−1) isn't settled: at a charge of 0, the search for a trapped hole found only one that has at most a quarter of its orbital on any one atom, and whose depth this method can't give. Such a carrier can still be a small polaron that one atom shares with its neighbours. By r²SCAN or r²SCAN+rVV10, with the self-interaction taken out, most that we examined had over two thirds of their orbital on seven atoms. Whatever that state's energy, the charges +1 and −1 cross 0.54 eV above the valence-band top and 1.94 eV below the conduction-band bottom, so the acceptor level is at least that deep. The charge of +1 may not be stable at all, since the state at a charge of 0 may lie lower. (−1/−3) isn't settled: at a charge of −2, its hole might trap itself in so polar a crystal, and no distortion that would trap it was calculated. Whatever that state's energy, the charges −1 and −3 cross 0.58 eV above the valence-band top and 1.90 eV below the conduction-band bottom. The charge of −1 may not be stable at all, since the state at a charge of −2 may lie lower.", "Counting from the valence-band top, the study from r²SCAN+rVV10's energies, in the same gap, has (+3/+1) at 0.23 eV; (+1/−1) unsettled at 0.29 eV; (−1/−3) unsettled at 0.49 eV. Not all of that study's levels are settled.", "At a charge of +1, its 4 nearest Se (at first 2.43 Å away) move by up to 0.2 Å outwards and 0.7 Å inwards, and two Se have formed a bond of 2.44 Å. At a charge of −1, its 4 nearest Se (at first 2.43 Å away) move by up to 0.2 Å outwards and 0.7 Å inwards, and two Se have formed a bond of 2.45 Å. At a charge of +3, with two unpaired electrons, its 4 nearest Se (at first 2.43 Å away) move about 0.05 Å outwards. At a charge of −3, its 4 nearest Se (at first 2.43 Å away) move about 0.1 Å outwards.", "HSE06 often makes so wide a gap too narrow, by a few tenths of an eV or, in the widest, by over 2 eV, so levels may lie further from one edge or both than is given, and one just inside the true gap may be missed."], "on_the_method": {"known_error": "This sort of defect wasn't checked systematically, but donors' levels deeper than 0.1 eV were 0.3 eV from measured ones on average, and anion vacancies' 0.5 eV."}}, "run_times": {"this_property": ["Our DFT code, r²SCAN single point (28 atoms, 18 k-points): 26 s on 4 vCPUs (Intel Xeon).", "Our DFT code, r²SCAN single point (28 atoms, 75 k-points): 8 s on 16 vCPUs (AMD EPYC).", "Our DFT code, r²SCAN single point with band energies (28 atoms, 18 k-points, bands at 24 k-points): 14 s on 16 vCPUs (AMD EPYC).", "Our DFT code, r²SCAN single point with band energies, 2 runs (28 atoms): 25 s (18 k-points, bands at 3 k-points) and 49 s (32 k-points, bands at 4 k-points) on 4 vCPUs (Intel Xeon).", "Our DFT code, HSE06 single point with band energies (28 atoms, 18 k-points, bands at 2 k-points): 3.5 min on 32 vCPUs (Intel Xeon).", "Our DFT code, r²SCAN DFPT Γ-point phonons, permittivity and Born charges with their ground state (28 atoms, 36 k-points, further k-points of its own for the field's response): 1.7 min on 16 vCPUs (AMD EPYC).", "pydefect, finite-size charge corrections, 64 runs: 2 to 5 s each on 4 vCPUs, summing to 3.0 min.", "Its runs, timed or not, include those on the perfect crystal, and the semilocal search for the defect's structures."]}}